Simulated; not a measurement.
{"formula": "ReB2", "space_group": "P6_3/mmc", "property": "Seebeck coefficient against doping and temperature", "of": {"carriers": "holes"}, "method": {"name": "Boltzmann equation at a constant relaxation time, on r²SCAN's bands with spin–orbit coupling", "program": "The DFT code and BoltzTraP2 26.3.1", "known_error": "In our tests on six undoped semimetals at 300 K, it had the wrong sign in four, and missed the measured coefficients by 9 to 177 μV/K. In later tests with the DFT code on ScAs and WSi₂, whose bands overlap by over 1 eV, it had the right signs, and missed their small coefficients by up to 7 μV/K. Our only test on a doped crystal whose bands overlap by over 0.1 eV in r²SCAN was Cu₃SbSe₄, which is really a semiconductor, and there it missed measured coefficients by up to 340 μV/K."}, "notes": ["Each mass is that of one parabolic band with as many holes and the same conductivity or Seebeck coefficient. Those are of the holes alone, and count the undoped crystal's own among them. The Seebeck mass is null where no such band was found.", "The values without an axis are for grains of all orientations side by side.", "While one sign of carrier conducts, the coefficient depends on how the relaxation time changes with energy, and not on its length. The second set of values has scattering in proportion to the density of states, which in doped crystals missed measurements by more, nearly always falling short, and sometimes had the wrong sign. Among undoped semimetals it had the measured sign in CoSi, NbP, NbAs, TaAs and ScAs, but on r²SCAN's bands not in Fe₂VAl.", "Doping only moves the Fermi level in the static crystal's bands, which is crude at 10²¹ per cm³. Phonon drag and polarons are left out, and whether the crystal can be so doped or so heated isn't calculated."], "caution": "Some of these results are doubtful; see the notes after them.", "values": {"seebeck_coefficient_microvolt_per_K": null}, "structure": {"cell": {"a": 2.903, "c": 7.461}, "sites": [["Re", "2c", "1/3", "2/3", 0.25], ["B", "4f", "1/3", "2/3", 0.5481]], "relaxed_in": "r²SCAN", "starting_structure": "a measured one from the Crystallography Open Database"}, "ground_state": {"method": "r²SCAN", "program": "dft", "energy_above_hull_meV_per_atom": 0, "magnetic_order": "none"}, "notes_on_the_results": {"notes": ["The interpolation puts a band edge 149 meV beyond every calculated level, which is more than our check allows. So the figures are only a guide, and aren't counted as this crystal's values.", "The undoped crystal's own electrons and holes change the coefficient by 10 μV/K or more up to 10²¹ per cm³ at 300 K, up to 10²¹ at 600 K and up to 10²¹ at 900 K, and the second set's often at heavier doping and lower temperature too. Those values hang on the overlap, and on giving electrons and holes the same relaxation time. r²SCAN can close a real gap.", "The bands have an overlap of 3.09 eV, against an overlap of 3.04 eV without spin–orbit coupling. A narrow gap or an overlap can change much with the method, and these results with it.", "Within 0.3 eV of their top, the valence bands have maxima at L (3 valleys). Valleys with a barrier of under 15 meV between them count as one.", "BoltzTraP2 interpolated the bands from 713 k-points that symmetry leaves distinct, and misses further points in and around the overlap by about 12 meV.", "If the real crystal has a gap, even HSE06 may leave it too narrow or closed, since the structure was relaxed without one, which can move the bonds that set it.", "The undoped values hang on the overlap, and the coefficient above all on the assumption that electrons and holes have the same relaxation time. At 300, 600 and 900 K the two sets disagree even in its sign, so the bands alone don't settle it.", "The highest power factor is sought among the dopings of 10¹⁷ to 10²¹ per cm³ that give the coefficient the carriers' own sign, and leave the Fermi level within 0.5 eV of the overlap. At 600 and 900 K it is still rising at one of those limits. At 300, 600 and 900 K its coefficient is under 100 μV/K in size, so the carriers' own conduction of heat would leave a poor thermoelectric."]}, "run_times": {"this_property": ["r²SCAN+SOC single point with band energies, 4 runs (6 atoms, 1,176 k-points): from 7 s (bands at 63 k-points) to 13 s (bands at 246 k-points) on 16 vCPUs (AMD EPYC), summing to 36 s.", "BoltzTraP2, band interpolation and Boltzmann transport (6 atoms, 6 bands, 713 irreducible k-points): 76 s on 4 vCPUs (AMD EPYC).", "BoltzTraP2, band interpolation and search for valleys (6 atoms, 6 bands, 713 irreducible k-points): 65 s on 4 vCPUs (AMD EPYC).", "Together these used 19 vCPU-minutes."]}}